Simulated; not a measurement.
{"step": "POF3* → PF3* + O*", "face": "Ru(0001)", "about": "Part of a network of reactions for the thermal atomic layer deposition of Ru on itself. The slab was cut from the crystal at rev-vdW-DF2's lattice (a = 2.711, c = 4.276 Å), and is 6.4 Å thick, with its lowest 50% of atoms held. In rev-vdW-DF2's tests of this slab with Cl, CO and an adatom, a finer k-mesh than the energies' moved an energy of adsorption by up to 0.01 eV (0.5%), a wider cell (where the site was the same) by 0.01 eV (0.6%), and more held layers by 0.07 eV (3.3%), where the percentages are of those energies' mean size.", "method": "Plane-wave PAW DFT in our DFT code. rev-vdW-DF2 made the structures and vibrations, from starts that learned potentials proposed, and r²SCAN+rVV10, optB88-vdW and RPBE are single points on those structures. optB88-vdW is close kin to rev-vdW-DF2, so their agreement shows little, and RPBE has no dispersion, so it binds large fragments too weakly. A star marks what is adsorbed. Each fragment is alone in its cell on a clean face, where a film that grows is crowded and rough. Energies are electronic, with no zero-point energy unless they say so. The slab is Ru64, with its lowest 32 atoms held, in a cell of 1.02 nm² by 22.5 Å, with a dipole correction. Its k-mesh is 2×2 shifted for structures and 3×3 shifted for energies, which are extrapolated from a Gaussian smearing of 0.2 eV. Each energy had a search for lower electronic states. rev-vdW-DF2's also tested for a magnet, and the other methods have spin only where it found one. Wavenumbers are with the slab held still, so by the reduced mass the stretch of a bond to one of its atoms is too low, by up to about half where that atom is much the lighter. Reactants and products are each at their lowest found, and apart, from runs that aren't among those timed here. Free molecules and solids were relaxed in rev-vdW-DF2 too, in cells and meshes of their own, and each method has one cutoff for them and the slab. Atoms count as bonded within 1.22 times the sum of their covalent radii plus 0.1 Å, and hollows of different stacking aren't told apart.", "search": "The learned potential PET-MAD began 18 scans and 40 guesses with the bonds half made, and refined the lowest, which it also tried at 24 other places. Another learned potential climbed from 32 copies of the lowest tops. DFT tried 1 of the lowest paths, and a lower one may exist. Moves between sites and conformers are taken to be faster than the step. One calculator jumped between all these structures, which is the likely cause of any warning on its trajectory's energy.", "known_errors": ["Against 15 barriers of small molecules on Ru, Rh, Ir and NiAl, derived from measurements (three are those of functionals that match molecular beams, one of them RPBE), the mean absolute error was 0.41 eV (46% of the mean size) in rev-vdW-DF2, 0.50 (55%) in r²SCAN+rVV10, 0.35 (39%) in optB88-vdW and 0.16 (18%) in RPBE. On average rev-vdW-DF2 put the 7 from the gas 0.56 eV (77%) too low, the 5 splittings on the surface 0.29 eV (31%) too low and the 3 recombinations 0.28 eV (22%) too high. In rev-vdW-DF2, 29 differences between them of over 0.2 eV (0.87 on average) were 58% off, and 86% had the right sign. So rev-vdW-DF2 missed our pass mark (0.2 eV and 25%, with differences under 50% off and 85% right in sign). RPBE met it. Trends between faces are barely tested. No measured case had a halogen, a precursor or a large ligand, or was on Mo or a silicide.", "A random 162 steps were searched again on PET-MAD alone, about three times as hard and from another seed. In rev-vdW-DF2 its top was over 0.1 eV lower (about 14% of a typical barrier) in 24, and that much higher in 11. Only 10 of the lower ones were converged saddles that lead to the products, and those were at most 0.5 eV lower.", "As a test of the program alone, VASP made r²SCAN+rVV10 single points on the same structures for 1099 steps of smaller fragments without spin. Its barriers differed from our DFT code's by a mean 0.004 eV (0.6% of their mean size), and by at most 0.03."], "outcome": "The top is a saddle that was converged on DFT's forces, with a negative curvature along its mode. DFT relaxations from its two sides gave the structures before and after it. Those could stop at 0.05 eV/Å, so either may be a shelf and no true minimum.", "top_above_the_reactants_eV": {"rev-vdW-DF2": 0.01, "r²SCAN+rVV10": 0.02, "optB88-vdW": 0.0, "RPBE": 0.01, "range": "0.02 eV, of values near zero (0.02 eV without RPBE)"}, "top_above_the_free_molecule_eV": {"rev-vdW-DF2": -0.93, "r²SCAN+rVV10": -1.04, "optB88-vdW": -0.95, "RPBE": 0.02, "range": "1.06 eV, 144% of their mean size (0.11 eV without RPBE)", "signs": "too near zero to tell"}, "reaction_energy_eV": {"rev-vdW-DF2": -1.16, "r²SCAN+rVV10": -1.25, "optB88-vdW": -1.15, "RPBE": -1.19, "range": "0.10 eV, 8% of their mean size (0.10 eV without RPBE)", "signs": "agree"}, "rates": {"about": "By transition-state theory, at kT/h over the highest in free energy of the top and the two sides, with no tunnelling, diffusion or count of equivalent paths. Where two fragments meet, a constant is per site, and is to be multiplied by both coverages. The adsorbate's atoms vibrate harmonically on a rigid slab, with imaginary modes and those under 50 cm⁻¹ raised to that, which understates the entropy of what is loosely bound.", "°C": [200, 300, 400], "forward": {"rev-vdW-DF2_zero_point_change_to_the_top_eV": -0.01, "rev-vdW-DF2_prefactor_over_the_top_at_300_°C_per_s": "4.1e+12", "log10_rate_constant_per_s": {"rev-vdW-DF2": [12.6, 12.7, 12.7], "r²SCAN+rVV10": [12.5, 12.5, 12.5], "optB88-vdW": [12.7, 12.7, 12.7], "RPBE": [12.6, 12.7, 12.7], "range": [0.2, 0.2, 0.2], "range_without_RPBE": [0.2, 0.2, 0.2]}}, "backward": {"rev-vdW-DF2_zero_point_change_to_the_top_eV": -0.02, "rev-vdW-DF2_prefactor_over_the_top_at_300_°C_per_s": "2.8e+12", "log10_rate_constant_per_s": {"rev-vdW-DF2": [0.2, 2.4, 3.9], "r²SCAN+rVV10": [-1.0, 1.4, 3.1], "optB88-vdW": [0.4, 2.5, 4.0], "RPBE": [-0.1, 2.1, 3.7], "range": [1.4, 1.1, 0.9], "range_without_RPBE": [1.4, 1.1, 0.9]}}, "from_the_gas": {"about": "Of an ideal gas that is trapped at every collision, and then either leaves or takes this step, on 15 sites a nm².", "collisions_per_site_and_s_at_10_Pa": [7900.0, 7200.0, 6600.0], "log10_chance_per_collision": {"rev-vdW-DF2": [0.0, 0.0, 0.0], "r²SCAN+rVV10": [0.0, 0.0, 0.0], "optB88-vdW": [0.0, 0.0, 0.0], "RPBE": [-4.3, -4.2, -4.0], "range": [4.3, 4.2, 4.0], "range_without_RPBE": [0.0, 0.0, 0.0]}}}, "in_rev-vdW-DF2": {"apart": {"POF3*": "O to 2 Ru; P to 1 Ru", "PF3*": "P to 1 Ru", "O*": "O to 3 Ru"}, "along_the_path": {"before": {"eV_against_the_top_on_the_structures_mesh": 0.0, "parting_O1–P2_Å": 1.84, "bonded": "O to 2 Ru; P to 1 Ru"}, "top": {"eV_against_the_top_on_the_structures_mesh": 0.0, "parting_O1–P2_Å": 1.96, "bonded": "O to 2 Ru; P to 1 Ru"}, "after": {"eV_against_the_top_on_the_structures_mesh": -0.77, "parting_O1–P2_Å": 3.39, "bonded": "O to 3 Ru; P to 1 Ru"}}, "at_the_top": {"bonds_to_the_slab_Å": {"O1–Ru(s)": [2.04, 2.04], "P2–Ru(s)": [2.34]}, "own_bonds_Å": {"O1–P2": 1.96, "P2–F3": 1.58, "P2–F4": 1.58, "P2–F5": 1.63}, "bader_charge_e": -0.83, "bader_charges_e": {"O1": -0.96, "P2": 2.51, "F3": -0.79, "F4": -0.79, "F5": -0.8}, "work_function_eV": {"clean": 5.3, "with_it": 5.86}, "d_band_centre_of_the_bonded_atoms_when_clean_eV": -1.46, "largest_move_of_a_slab_atom_Å": 0.07, "wavenumbers_cm-1": "101i 43 81 89 167 194 201 320 372 408 484 526 678 799 831", "structure_Å": "O1 0.00 0.00 1.58; P2 1.58 -0.91 2.30; F3 1.80 0.39 3.16; F4 0.56 -1.75 3.16; F5 2.86 -1.65 2.98; Ru(s) -0.68 -1.17 0.05; Ru(s) 0.68 1.17 0.05; Ru(s) 2.08 -1.20 0.03"}}, "notes": ["No barrier was sought between the gas and its adsorbed state."], "run_times": ["a search for a fragment's poses with the learned potential PET-MAD (69 atoms): 526 s on 16 vCPUs (AMD EPYC).", "a search for a step's saddles with the learned potential PET-MAD (69 atoms): 618 s on 16 vCPUs (AMD EPYC).", "rev-vdW-DF2 search for a saddle and its ends in our DFT code, with the learned potential PET-MAD choosing the steps (69 atoms): 462 s on 16 vCPUs (AMD EPYC).", "rev-vdW-DF2 relaxation of a slab in our DFT code (64 atoms): 29 s on 16 vCPUs (AMD EPYC).", "rev-vdW-DF2 single point on a slab in our DFT code, with a search for lower electronic states, 3 runs (64 to 69 atoms): 16 to 314 s each on 16 vCPUs (AMD EPYC).", "r²SCAN+rVV10 single point on a slab in our DFT code, with a search for lower electronic states, 2 runs (64 to 69 atoms): 130 to 194 s each on 16 vCPUs (AMD EPYC).", "optB88-vdW single point on a slab in our DFT code, with a search for lower electronic states, 2 runs (64 to 69 atoms): 32 to 61 s each on 16 vCPUs (AMD EPYC).", "RPBE single point on a slab in our DFT code, with a search for lower electronic states, 2 runs (64 to 69 atoms): 24 to 62 s each on 16 vCPUs (AMD EPYC).", "searches for saddles and their ends with a learned potential, and not DFT (69 atoms): 17 s on one shared H100.", "rev-vdW-DF2 force constants of an adsorbate by finite differences in our DFT code (69 atoms): 430 s on 16 vCPUs (AMD EPYC)."]}